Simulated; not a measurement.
{"formula": "Cu2Ag5Au5", "space_group": "C2/m", "property": "optical response and colour of a metal", "method": {"name": "r²SCAN", "program": "dft", "known_error": "In our tests on 21 metals, its reflectance near 633 nm missed the measured one by 4 percentage points in the median, but by 19 to 28 in copper, TiN and AuAl₂, and in an earlier test by 38 in VN."}, "notes": ["The spectrum is that of independent particles, without local fields or spin–orbit coupling. The free electrons' damping isn't calculated, but taken as 0.1 eV. The transitions between bands are smeared by 0.1 eV, and their lifetimes, which would smooth peaks and dips, are left out.", "A reflectance is a flat surface's at normal incidence, and the colour is that of its mirror reflection in daylight. They and ε are means over polarisations. The film is free-standing and has that mean ε, and the sunlight is AM1.5G. The sphere is far smaller than the wavelength, and a value for a range is a mean over photon energy.", "r²SCAN puts the filled d bands of Ag and Au too high, so any transitions from them begin too low, in a true metal by some tenths of an eV.", "The lowest plasmon is taken as the first energy at which ε₁ rises through zero with an ε₂ under 2, or under 5 if that zero is sharp."], "structure": {"cell": {"a": 12.05, "b": 4.073, "c": 8.987, "beta": 116.26}, "sites": [["Cu", "4i", 0.4156, 0, 0.7514], ["Ag", "2a", 0, 0, 0], ["Ag", "4i", 0.0787, 0, 0.7489], ["Ag", "4i", 0.1679, 0, 0.4996], ["Au", "2d", 0, 0.5, 0.5], ["Au", "4i", 0.2443, 0, 0.2495], ["Au", "4i", 0.3398, 0, 0.0027]], "relaxed_in": "r²SCAN", "starting_structure": "a calculated one from the Alexandria database"}, "values": {"unscreened_plasma_energy_of_free_electrons_eV": 7.37, "least_unscreened_plasma_energy_over_polarisations_eV": 7.09, "polarisation_of_plasmon_and_onset": "none, as they are those of the mean ε", "lowest_plasmon_eV": null, "interband_onset_eV": null, "reflectance_percent": {"450 nm": 49, "550 nm": 73, "633 nm": 90, "650 nm": 92}, "permittivity_at_633_nm": {"ε1": -13, "ε2": 2.8}, "interband_ε2": {"0.5 eV": 101, "0.75 eV": 29, "1 eV": 12, "1.25 eV": 5.8, "1.5 eV": 3.3, "2 eV": 2.3, "3 eV": 5.5, "5 eV": 4.3}, "plasmonic_quality_−ε1/ε2_at_633_nm": 4.7, "colour_CIELAB": {"L*": 89, "a*": 4, "b*": 21, "C*": 22}, "sunlight_absorbed_by_an_opaque_piece_percent": 18, "daylight_through_a_10_nm_film_percent": 55, "width_of_hyperbolic_range_eV": 0.0, "absorption_of_a_small_sphere_in_water_um2_per_um3": {"400 to 700 nm": 36, "700 to 1350 nm": 0.85}, "mean_interband_ε2_from_800_to_2500_nm": 21}, "ground_state": {"method": "r²SCAN", "program": "dft", "energy_above_hull_meV_per_atom": 51, "magnetic_order": "none"}, "notes_on_the_results": {"notes": ["The free electrons' plasma energy is 7.37 eV (7.7 at 8° from c, 7.3 along b and 7.1 nearly perpendicular to the bc plane). The mean ε₁ first rises through zero at 6.37 eV, but with an ε₂ of 3.2 that is too damped to count as a plasmon. With such a loss a zero counts only if its width is under a fifth of its energy, and this one's width is more than that energy. The mean ε has no plasmon up to 22 eV.", "Up to 8 eV, the mean ε₂ of the transitions between bands has a local peak of 6.8 at 3.7 eV. It is already over 1 at 0.3 eV, the lowest energy that is looked at, so no onset is given.", "The absorption of a small sphere of it in water has no strong, clear peak between 0.5 and 5 eV, but rises to 93 μm² per μm³ by 5 eV. The sphere's plasmon needs ε₁ near −3.5 and a small ε₂.", "From 6.30 eV to 6.43 eV, ε₁ is negative for one polarisation and positive for another. But to count as hyperbolic it has to be larger in size than ε₂ in both, and no such range is 0.05 eV wide. Within that stretch it comes nearest at 6.37 eV, where ε is −0.05 + 3.2i at 47° from c and 0.05 + 3.3i at 21° from a."]}, "run_times": {"this_property": ["r²SCAN single point with independent-particle optics (12 atoms, 300 k-points, 176 bands, k·p interpolation between the k-points): 1.8 min on 16 vCPUs (Intel Xeon)."]}}